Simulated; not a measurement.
{"formula": "CoSb3", "space_group": "Im-3", "property": "the elastic constants, and the bulk, shear and Young's moduli", "method": {"name": "small strains, starting from the crystal as relaxed in vdW-DF3-opt2", "program": "VASP 6.6.1", "run_in": "vdW-DF3-opt2", "as_run": ["VASP strained the relaxed crystal, in vdW-DF3-opt2."], "in_general": "The cell is strained slightly along each independent direction, its atoms are relaxed, and the elastic constants are read from the stresses, in the ground state's own method and magnetic order. The moduli are Hill's means for a dense polycrystal at 0 K. They say how a perfect crystal gives at first, and nothing of when it yields or breaks. Our DFT code, VASP or ABINIT gives the forces and stresses, and our own scripts fit the constants to them. Outside our DFT code they also relax the atoms, and they correct VASP's stress for its cutoff."}, "notes": ["VASP strained the relaxed crystal, in vdW-DF3-opt2."], "structure": {"cell": {"a": 9.069}, "sites": [["Co", "8c", 0.25, 0.25, 0.25], ["Sb", "24g", 0, 0.1592, 0.3332]], "relaxed_in": "vdW-DF3-opt2", "starting_structure": "a measured one from the Crystallography Open Database"}, "values": {"bulk_modulus_in_GPa": 89, "shear_modulus_in_GPa": 60, "Young's_modulus_in_GPa": 146}, "notes_on_the_results": {"notes": ["Elastic constants in GPa (atoms relaxed under strains of about 1%): C₁₁ = 190, C₁₂ = 38.2, C₄₄ = 50.7.", "A polycrystal, by Hill's mean: bulk modulus 88.7 GPa, shear modulus 59.6 GPa, Young's modulus 146 GPa, Poisson's ratio 0.23."]}, "run_times": {"this_calculation": ["The learned potential PET-OMat, finite-difference Hessian to precondition DFT's relaxation, 2 runs (16 atoms): 9 to 10 s each on 4 vCPUs (AMD EPYC).", "VASP, vdW-DF3-opt2 relaxation in a fixed cell for the elastic constants, 2 runs (16 atoms, 8×8×8 k-mesh, 3 steps): 44 to 67 min each on 32 vCPUs.", "Together these used 59 vCPU-hours."]}}